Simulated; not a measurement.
{"formula": "RhPd2Cu9", "space_group": "P4/mmm", "property": "optical response and colour of a metal", "method": {"name": "r²SCAN", "program": "dft", "known_error": "In our tests on 21 metals, its reflectance near 633 nm missed the measured one by 4 percentage points in the median, but by 19 to 28 in copper, TiN and AuAl₂, and in an earlier test by 38 in VN."}, "notes": ["The spectrum is that of independent particles, without local fields or spin–orbit coupling. The free electrons' damping isn't calculated, but taken as 0.1 eV. The transitions between bands are smeared by 0.1 eV, and their lifetimes, which would smooth peaks and dips, are left out.", "A reflectance is a flat surface's at normal incidence, and the colour is that of its mirror reflection in daylight. They and ε are means over polarisations. The film is free-standing and has that mean ε, and the sunlight is AM1.5G. The sphere is far smaller than the wavelength, and a value for a range is a mean over photon energy.", "r²SCAN puts the filled d bands of Cu too high, so any transitions from them begin too low, in a true metal by some tenths of an eV.", "The lowest plasmon is taken as the first energy at which ε₁ rises through zero with an ε₂ under 2, or under 5 if that zero is sharp."], "values": {"unscreened_plasma_energy_of_free_electrons_eV": 5.75, "least_unscreened_plasma_energy_over_polarisations_eV": 5.66, "polarisation_of_plasmon_and_onset": "none, as they are those of the mean ε", "lowest_plasmon_eV": null, "interband_onset_eV": null, "reflectance_percent": {"450 nm": 56, "550 nm": 60, "633 nm": 64, "650 nm": 64}, "permittivity_at_633_nm": {"ε1": -9.3, "ε2": 18}, "interband_ε2": {"0.5 eV": 42, "0.75 eV": 30, "1 eV": 27, "1.25 eV": 24, "1.5 eV": 23, "2 eV": 17, "3 eV": 11, "5 eV": 5.9}, "plasmonic_quality_−ε1/ε2_at_633_nm": 0.51, "colour_CIELAB": {"L*": 82, "a*": 1, "b*": 4, "C*": 4}, "sunlight_absorbed_by_an_opaque_piece_percent": 33, "daylight_through_a_10_nm_film_percent": 26, "width_of_hyperbolic_range_eV": 0.0, "absorption_of_a_small_sphere_in_water_um2_per_um3": {"400 to 700 nm": 18, "700 to 1350 nm": 4.9}, "mean_interband_ε2_from_800_to_2500_nm": 28}, "structure": {"cell": {"a": 3.658, "c": 11.034}, "sites": [["Rh", "1a", 0, 0, 0], ["Pd", "2g", 0, 0, 0.3328], ["Cu", "1c", 0.5, 0.5, 0], ["Cu", "2e", 0, 0.5, 0.5], ["Cu", "2h", 0.5, 0.5, 0.3328], ["Cu", "4i", 0, 0.5, 0.165]], "relaxed_in": "r²SCAN", "starting_structure": "a calculated one from the Alexandria database"}, "ground_state": {"method": "r²SCAN", "program": "dft", "energy_above_hull_meV_per_atom": 18, "magnetic_order": "none"}, "notes_on_the_results": {"notes": ["The free electrons' plasma energy is 5.75 eV (5.8 across c and 5.7 along c). The mean ε₁ first rises through zero at 7.89 eV, but with an ε₂ of 2.7 that is too damped to count as a plasmon. With such a loss a zero counts only if its width is under a fifth of its energy, and this one's width is 6.53 eV. The mean ε has no plasmon up to 24 eV.", "The mean ε₂ of the transitions between bands is already over 1 at 0.3 eV, the lowest energy that is looked at, so no onset is given.", "The absorption of a small sphere of it in water has no strong, clear peak between 0.5 and 5 eV, but rises to 75 μm² per μm³ by 5 eV. The sphere's plasmon needs ε₁ near −3.5 and a small ε₂."]}, "run_times": {"this_property": ["r²SCAN single point with independent-particle optics (12 atoms, 392 k-points, 177 bands, k·p interpolation between the k-points): 2.9 min on 4 vCPUs (AMD EPYC)."]}}